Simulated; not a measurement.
{"material": "amorphous SiO₂/largely crystalline HfO₂ with an oxide layer of 50% Mg and 50% Sc", "family": "dipole layers between amorphous silica and largely crystalline hafnia", "design": {"dopant": "Sc", "codopant": "Mg", "share": 50}, "added_cations_1e14_per_cm2": {"Mg": 3.63, "Sc": 3.63}, "method": "Learned potentials made this structure. NEP89 quenched the two films, and PET-MAD relaxed them, and then, with every mass set to 25 u, melted the middle of the stack at 5000 K, held it at 3200 K for 4.5 ps, cooled it to 1400 K in 9 ps and then to 100 K, and relaxed it. r²SCAN at 500 eV (PAW, Γ point, dipole correction) then relaxed it for up to 12 steps, towards 0.12 eV/Å. Atoms tagged 0 stayed where the potentials put them, and those tagged 2 moved as one body. The undoped stacks' and crystalline oxides' values were calculated beforehand in the DFT code, with the same PAW files. A threshold shift is the vacuum step of a blank, which is the same stack with a layer of HfO₂, less this stack's.", "check_against_measurements": "This method missed its check: for six elements, differences between mean shifts were 0.32 V off, where 0.25 was allowed and predicting no change gives 0.44. That supports a large change's direction, and not its size. The other quantities are unchecked. Measured with Sc alone, in other stacks: −0.05 V for a whole film of its oxide, with fixed charge taken out (Adachi et al., ECS Transactions 11(4), 157, 2007).", "limits": "There is no silicon channel, gate metal or fixed charge, and the layer was put at the interface by hand. The potentials have no explicit long-range electrostatics. PET-MAD's energies favour large dipoles more than r²SCAN's do, so it probably exaggerates differences between layers. The slab's free faces can set its gap. The melt's height is fixed by an assumed volume for each oxide, which the added thickness mostly repeats.", "note": "This is one small glass. Its step scatters from glass to glass by 0.6 to 1.2 V, depending on the layer, so only the mean of many is a prediction. A state's shares are as the DFT code divides it among the atoms, and another division would give other shares.", "zero_of_the_shifts": "The blank only adds HfO₂ to HfO₂, which should shift nothing, yet its vacuum step lies 0.26 ± 0.05 V from that of the stack with no layer, for an unknown cause. So the zero of these shifts is unsure by about that much, and those from the blank were mostly more negative than the measured ones.", "threshold_shift_of_all_cells_V": {"mean": -0.277, "standard_error": 0.072, "cells": 128, "mean_from_the_stack_with_no_layer": -0.012}, "r2SCAN": {"vacuum_step_hafnia_less_silica_eV": -0.427, "slab_gap_eV": 4.054, "highest_filled_state_shares": {"O": 0.93, "Si": 0.0, "Hf": 0.04, "Sc": 0.01, "Mg": 0.02}, "lowest_empty_state_shares": {"O": 0.51, "Si": 0.13, "Hf": 0.07, "Sc": 0.25, "Mg": 0.04}, "threshold_shift_V": -0.457, "largest_force_left_eV_per_angstrom": 0.49, "dopants": {"Mg": {"effective_coordination_number": 4.1, "oxygen_bond_angstrom": 1.979, "share_of_its_oxygens_on_Si": 0.25, "share_of_its_oxygens_on_Hf": 0.88}, "Sc": {"effective_coordination_number": 4.53, "oxygen_bond_angstrom": 2.069, "share_of_its_oxygens_on_Si": 0.22, "share_of_its_oxygens_on_Hf": 0.78}}, "Si_O_Si_bridges": 46, "oxygens_on_one_Si": 5, "O_O_bonds": 0}, "structure_from_the_learned_potentials": {"cell_angstrom": [10.5, 10.5, 28.0], "elements": "O Si O O O O Si O O O Si O O Si O O Si Si Si O O Si O O O Si Si O Si O O O Si O O Si Si O O Si O Si O Si O O O O Si Si O O Si O O Si O O Si O O O O O O O Si O O O Si O O O Hf O O O O O Hf O O Hf O O Hf O O O Hf O O O Hf O O O Hf O Hf O O O O O O O O O O O Hf O O Hf Hf Hf O O Hf O O Hf Hf Hf Hf Hf Hf Hf O O O Hf Hf Hf O O O O O O Hf O O O Sc Mg O Sc O Sc Mg O Mg O Sc O O O O Mg", "tags": "010010001011001101110100101100110100100110001000000100100001011101101111112212221112112212212112212111222112122222112122222121222111111121111212111111111111111111", "positions_angstrom": [[7.891, 5.193, 6.23], [9.316, 1.707, 10.286], [6.822, 0.282, 7.96], [1.609, 0.13, 7.91], [1.794, 1.626, 10.204], [0.536, 1.276, 5.789], [8.693, 3.921, 6.894], [8.406, 7.182, 7.931], [3.262, 8.94, 12.368], [0.491, 7.145, 7.824], [8.788, 4.642, 10.035], [7.799, 1.644, 9.763], [2.058, 3.404, 5.28], [9.74, 7.282, 8.87], [9.527, 6.107, 10.013], [6.977, 8.769, 9.798], [4.563, 2.6, 8.169], [2.404, 7.982, 11.45], [1.94, 5.062, 11.332], [2.563, 9.439, 15.308], [5.439, 8.671, 7.663], [9.926, 9.274, 11.094], [3.94, 5.146, 5.141], [1.858, 6.798, 5.551], [2.281, 5.301, 9.708], [4.308, 0.776, 5.84], [5.873, 5.742, 11.17], [0.848, 8.654, 11.61], [6.03, 9.64, 8.814], [7.02, 7.79, 5.757], [6.049, 9.67, 12.118], [4.049, 2.701, 9.675], [7.302, 1.797, 8.226], [9.835, 8.739, 9.561], [4.41, 7.724, 5.396], [0.564, 7.515, 6.227], [7.04, 8.594, 11.415], [9.622, 7.086, 5.599], [4.414, 2.258, 5.091], [3.09, 2.309, 10.899], [9.768, 0.43, 11.21], [1.221, 1.483, 8.713], [6.127, 2.892, 8.266], [3.434, 6.524, 5.877], [7.256, 4.79, 10.76], [3.928, 3.719, 7.214], [5.436, 10.142, 5.483], [4.317, 1.161, 7.432], [8.194, 6.815, 6.351], [3.628, 3.622, 5.625], [8.135, 2.38, 6.942], [2.582, 6.438, 12.015], [0.884, 2.815, 6.209], [3.536, 6.479, 7.487], [10.127, 1.523, 8.912], [1.424, 10.497, 6.288], [8.848, 4.271, 8.455], [2.868, 0.084, 5.552], [5.616, 8.594, 6.046], [9.336, 3.277, 10.838], [0.703, 9.109, 5.97], [6.478, 7.121, 11.728], [3.752, 1.086, 11.785], [5.158, 0.049, 9.888], [10.112, 3.799, 6.121], [2.77, 3.662, 11.707], [3.399, 6.386, 9.156], [1.507, 2.741, 7.726], [4.852, 5.944, 9.907], [8.601, 8.721, 11.886], [5.337, 0.516, 11.47], [2.915, 7.808, 9.866], [3.928, 3.04, 14.874], [3.252, 3.424, 18.97], [10.162, 0.598, 21.379], [8.414, 9.982, 21.092], [10.286, 1.021, 19.239], [6.662, 9.66, 22.904], [8.413, 7.258, 20.9], [8.41, 2.009, 20.893], [8.579, 2.32, 18.816], [4.638, 0.181, 14.238], [6.806, 6.137, 19.123], [4.911, 8.513, 22.481], [10.018, 6.088, 19.261], [10.264, 3.465, 14.9], [1.411, 8.514, 22.485], [1.41, 4.736, 21.095], [5.464, 5.033, 16.09], [4.911, 9.983, 21.09], [8.411, 3.26, 22.479], [6.553, 3.404, 18.679], [8.412, 4.734, 21.093], [7.087, 3.088, 14.342], [8.465, 7.479, 18.84], [3.163, 1.967, 22.848], [3.166, 7.219, 22.857], [7.134, 0.728, 15.455], [6.662, 5.847, 21.384], [6.894, 8.08, 14.78], [4.21, 5.146, 14.453], [5.0, 9.395, 16.82], [4.909, 4.735, 21.094], [6.658, 7.219, 22.852], [6.66, 1.968, 22.847], [1.92, 8.959, 17.786], [8.492, 3.738, 17.087], [4.908, 7.26, 20.897], [10.214, 3.518, 19.017], [4.909, 2.009, 20.893], [10.158, 1.966, 22.852], [1.411, 9.984, 21.092], [3.161, 0.598, 21.378], [1.408, 7.262, 20.902], [5.024, 1.506, 16.948], [6.722, 10.458, 17.256], [8.413, 8.512, 22.483], [1.786, 2.902, 15.261], [3.16, 9.66, 22.905], [1.408, 2.011, 20.895], [4.91, 3.26, 22.479], [10.163, 9.659, 22.908], [10.159, 7.217, 22.861], [10.291, 4.998, 17.552], [10.161, 5.85, 21.387], [1.516, 2.402, 18.705], [1.41, 3.262, 22.481], [6.663, 0.597, 21.377], [3.16, 5.85, 21.386], [5.518, 1.811, 14.878], [9.927, 8.735, 19.065], [6.679, 0.815, 19.138], [7.744, 8.789, 17.462], [4.829, 2.305, 18.843], [6.845, 5.006, 17.471], [1.244, 7.925, 15.855], [6.66, 4.408, 22.906], [1.849, 1.362, 16.895], [8.536, 6.291, 17.041], [1.31, 3.771, 17.138], [3.26, 0.78, 19.102], [10.161, 4.407, 22.909], [3.163, 10.297, 17.171], [3.159, 4.408, 22.908], [10.367, 6.862, 14.77], [8.715, 1.109, 17.245], [2.767, 0.003, 13.54], [1.032, 7.683, 18.99], [1.591, 1.471, 13.947], [8.622, 7.838, 15.572], [6.149, 1.751, 12.063], [5.047, 8.642, 14.849], [0.365, 5.188, 13.857], [1.1, 6.544, 17.294], [6.825, 3.462, 12.423], [5.357, 4.93, 12.507], [8.623, 2.426, 15.473], [2.209, 4.803, 14.529], [0.502, 4.961, 11.955], [3.906, 7.025, 14.823], [10.181, 9.081, 16.108], [10.123, 10.16, 17.778]]}, "structure_after_r2SCAN": {"cell_angstrom": [10.5, 10.5, 28.0], "elements": "O Si O O O O Si O O O Si O O Si O O Si Si Si O O Si O O O Si Si O Si O O O Si O O Si Si O O Si O Si O Si O O O O Si Si O O Si O O Si O O Si O O O O O O O Si O O O Si O O O Hf O O O O O Hf O O Hf O O Hf O O O Hf O O O Hf O O O Hf O Hf O O O O O O O O O O O Hf O O Hf Hf Hf O O Hf O O Hf Hf Hf Hf Hf Hf Hf O O O Hf Hf Hf O O O O O O Hf O O O Sc Mg O Sc O Sc Mg O Mg O Sc O O O O Mg", "tags": "010010001011001101110100101100110100100110001000000100100001011101101111112212221112112212212112212111222112122222112122222121222111111121111212111111111111111111", "positions_angstrom": [[7.891, 5.193, 6.23], [9.323, 1.685, 10.256], [6.822, 0.282, 7.96], [1.609, 0.13, 7.91], [1.708, 1.752, 10.2], [0.536, 1.276, 5.789], [8.693, 3.921, 6.894], [8.406, 7.182, 7.931], [3.626, 8.846, 12.052], [0.491, 7.145, 7.824], [8.865, 4.634, 10.019], [7.792, 1.649, 9.767], [2.058, 3.404, 5.28], [9.74, 7.282, 8.87], [9.533, 6.128, 10.008], [7.152, 8.823, 9.705], [4.563, 2.6, 8.169], [2.548, 7.989, 11.277], [1.996, 5.037, 11.175], [2.738, 9.394, 14.766], [5.439, 8.671, 7.663], [10.078, 9.302, 11.072], [3.94, 5.146, 5.141], [1.858, 6.798, 5.551], [2.367, 5.243, 9.584], [4.308, 0.776, 5.84], [5.968, 5.727, 11.001], [1.11, 8.913, 11.597], [6.03, 9.64, 8.814], [7.02, 7.79, 5.757], [6.31, 9.535, 12.112], [4.045, 2.71, 9.647], [7.302, 1.797, 8.226], [10.002, 8.722, 9.562], [4.41, 7.724, 5.396], [0.564, 7.515, 6.227], [7.257, 8.532, 11.301], [9.622, 7.086, 5.599], [4.414, 2.258, 5.091], [3.076, 2.333, 10.851], [9.788, 0.429, 11.193], [1.221, 1.483, 8.713], [6.127, 2.892, 8.266], [3.434, 6.524, 5.877], [7.291, 4.747, 10.585], [3.928, 3.719, 7.214], [5.436, 10.142, 5.483], [4.317, 1.161, 7.432], [8.194, 6.815, 6.351], [3.628, 3.622, 5.625], [8.135, 2.38, 6.942], [2.508, 6.464, 11.857], [0.884, 2.815, 6.209], [3.536, 6.479, 7.487], [10.111, 1.49, 8.872], [1.424, 10.497, 6.288], [8.848, 4.271, 8.455], [2.868, 0.084, 5.552], [5.616, 8.594, 6.046], [9.296, 3.236, 10.845], [0.703, 9.109, 5.97], [6.659, 7.057, 11.53], [3.625, 1.022, 11.589], [5.163, -0.123, 10.006], [10.112, 3.799, 6.121], [2.869, 3.708, 11.652], [3.449, 6.363, 9.089], [1.507, 2.741, 7.726], [4.915, 5.978, 9.787], [8.814, 8.613, 11.834], [5.204, 0.265, 11.712], [2.909, 7.795, 9.694], [4.093, 2.905, 14.393], [3.548, 3.133, 18.456], [10.476, 0.3, 20.752], [8.729, 9.684, 20.465], [10.528, 0.735, 18.614], [6.977, 9.362, 22.276], [8.727, 6.961, 20.273], [8.724, 1.711, 20.265], [8.807, 2.066, 18.218], [4.698, 0.118, 13.45], [7.108, 5.937, 18.549], [5.226, 8.215, 21.854], [10.298, 5.784, 18.616], [10.479, 3.524, 14.741], [1.725, 8.217, 21.857], [1.725, 4.438, 20.467], [5.554, 4.917, 15.719], [5.225, 9.685, 20.462], [8.725, 2.962, 21.851], [6.791, 3.209, 18.162], [8.726, 4.436, 20.465], [7.296, 3.07, 13.945], [8.817, 7.214, 18.231], [3.477, 1.67, 22.221], [3.48, 6.921, 22.23], [7.332, 0.572, 14.762], [6.976, 5.55, 20.756], [7.072, 7.912, 14.31], [4.328, 5.069, 14.147], [5.256, 9.234, 16.09], [5.223, 4.437, 20.466], [6.972, 6.922, 22.224], [6.975, 1.67, 22.219], [2.398, 8.527, 17.176], [8.646, 3.495, 16.568], [5.222, 6.962, 20.27], [10.467, 3.22, 18.352], [5.223, 1.711, 20.265], [10.472, 1.668, 22.224], [1.725, 9.686, 20.464], [3.475, 0.3, 20.75], [1.722, 6.964, 20.275], [5.293, 1.299, 16.328], [6.975, 10.237, 16.567], [8.727, 8.214, 21.856], [2.06, 2.783, 14.865], [3.474, 9.363, 22.277], [1.722, 1.713, 20.267], [5.224, 2.962, 21.851], [10.477, 9.361, 22.28], [10.473, 6.919, 22.233], [10.538, 4.664, 16.861], [10.475, 5.552, 20.759], [1.793, 2.15, 18.155], [1.724, 2.964, 21.853], [6.977, 0.299, 20.749], [3.474, 5.552, 20.758], [5.737, 1.697, 14.261], [10.297, 8.44, 18.455], [6.976, 0.559, 18.474], [8.121, 8.653, 16.889], [5.125, 2.054, 18.247], [7.075, 4.819, 16.939], [1.575, 7.687, 15.251], [6.975, 4.11, 22.279], [2.163, 1.168, 16.355], [8.764, 6.068, 16.402], [1.732, 3.622, 16.698], [3.573, 0.479, 18.52], [10.475, 4.109, 22.281], [3.44, 10.042, 16.638], [3.474, 4.11, 22.281], [10.587, 6.808, 14.13], [8.943, 0.911, 16.58], [2.577, -0.104, 13.098], [1.356, 7.338, 18.334], [1.518, 1.445, 13.529], [8.896, 7.686, 14.996], [6.028, 1.656, 12.078], [5.232, 8.524, 14.111], [0.474, 5.044, 13.545], [1.266, 6.272, 16.598], [6.903, 3.349, 12.047], [5.431, 4.884, 12.284], [8.838, 2.262, 14.965], [2.341, 4.731, 14.184], [0.523, 4.825, 11.647], [3.944, 6.973, 14.385], [10.517, 8.893, 15.536], [10.213, 9.891, 17.187]]}, "run_times": ["melt and quench of 2 cells with the learned potential PET-MAD, 64 runs (162 atoms): 2,001 to 4,975 s each on 4 vCPUs (AMD EPYC, Intel Xeon).", "r²SCAN relaxation, 128 runs (162 atoms): 108 to 693 s each on 16 vCPUs (AMD EPYC, Intel Xeon).", "HSE06 single point, 4 runs (162 atoms): 415 to 692 s each on 16 vCPUs (AMD EPYC)."]}